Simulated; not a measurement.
{"formula": "SrCaIrSi", "space_group": "R3m", "property": "Bader charges", "method": {"name": "r²SCAN+rVV10, with Bader's analysis of the density", "program": "our DFT code", "known_error": "In our tests on over 100 crystals, our DFT code's and VASP's mean charges of an element differed by 0.01 e in the median, and by about 0.3 e at most, in perchlorates, where our DFT code's match a calculation with all the electrons."}, "notes": ["A Bader charge is not an oxidation state: in a salt it's usually smaller, and in an alloy it also counts how the atoms share the space.", "Our own script averages the atoms' charges, and gives any maximum of the density on a bond between two like atoms of a non-metal or metalloid to those atoms.", "Electrons between the atoms, as in an electride, count as an atom's unless the density has a maximum there.", "The values leave out spin–orbit coupling."], "values": {"mean_charges_e": {"Sr": 1.07, "Ca": 0.88, "Ir": -2.45, "Si": 0.49}, "mean_basin_volumes_Å3": {"Sr": 30.4, "Ca": 31.6, "Ir": 36.4, "Si": 18.3}}, "structure": {"cell": {"a": 4.104, "c": 23.994}, "sites": [["Sr", "3a", 0, 0, 0], ["Ca", "3a", 0, 0, 0.1731], ["Ir", "3a", 0, 0, 0.4244], ["Si", "3a", 0, 0, 0.7585]], "relaxed_in": "r²SCAN+rVV10", "starting_structure": "a calculated one from the Alexandria database"}, "ground_state": {"method": "r²SCAN+rVV10", "program": "our DFT code", "energy_above_hull_meV_per_atom": 56, "magnetic_order": "none"}, "run_times": {"this_property": ["Our DFT code, r²SCAN+rVV10 single point with Bader charges (4 atoms, 2,048 k-points): 40 s on 4 vCPUs (Intel Xeon)."]}}